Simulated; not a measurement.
{"formula": "RbCdBr2F", "space_group": "P2_1/m", "property": "electric field gradients and quadrupole couplings", "method": {"name": "r²SCAN+rVV10", "program": "dft", "known_error": "In our tests on 74 crystals, 83 quadrupole couplings of various elements lay typically 10% from the measured ones, and within 25% four times in five, though small ones can be far off."}, "notes": ["The gradients are for atoms at rest. Vzz is the tensor's principal value of largest size. A coupling is the size of eQVzz/h, for the isotope's tabulated quadrupole moment Q (Stone, IAEA, INDC(NDS)-0833, 2021). A site's number counts its element's sites in the structure's order.", "The remaining notes are on the crystal's structure and ground state.", "The gap of a halide in r²SCAN+rVV10 is typically 25 to 35% too narrow, by our tests."], "caution": "Some of these results are doubtful; see the notes after them.", "structure": {"cell": {"a": 7.759, "b": 4.202, "c": 8.624, "beta": 104.94}, "sites": [["Rb", "2e", 0.1314, 0.25, 0.3464], ["Cd", "2e", 0.351, 0.25, 0.8161], ["Br", "2e", 0.5874, 0.25, 0.3669], ["Br", "2e", 0.716, 0.25, -0.0228], ["F", "2e", 0.081, 0.25, 0.6748]], "relaxed_in": "r²SCAN+rVV10", "starting_structure": "a calculated one from the Alexandria database"}, "values": {"sites": {"Rb": {"Vzz_1e21_V_per_m2": 3.84, "asymmetry": 0.21, "isotope": "87Rb", "quadrupole_coupling_size_MHz": 12.4, "highest_NQR_line_MHz": 6.24}, "Cd": {"Vzz_1e21_V_per_m2": -6.83, "asymmetry": 0.71}, "Br1": {"Vzz_1e21_V_per_m2": -14.2, "asymmetry": 0.82, "Vzz_axis": "at 85° to its shortest bond (to Cd)", "isotope": "79Br", "quadrupole_coupling_size_MHz": 106, "highest_NQR_line_MHz": 58.7}, "Br2": {"Vzz_1e21_V_per_m2": -5.88, "asymmetry": 0.1, "Vzz_axis": "along c", "isotope": "79Br", "quadrupole_coupling_size_MHz": 43.9, "highest_NQR_line_MHz": 22.0}, "F": {"Vzz_1e21_V_per_m2": 6.67, "asymmetry": 0.19}}}, "ground_state": {"method": "r²SCAN+rVV10", "program": "dft", "energy_above_hull_meV_per_atom": 41, "magnetic_order": "none"}, "notes_on_the_results": {"notes": ["By Löwdin's projections, Br1's p orbital along the axis of Vzz holds 1.95 electrons, and the two across it 1.86 each on average; Br2's p orbital along the axis of Vzz holds 1.90 electrons, and the two across it 1.87 each on average. These counts move charge from anions to cations, so they compare only between sites with like neighbours, and to about 0.03 electron. In our tests an imbalance of under 0.2 electron followed the gradient poorly.", "Where the asymmetry is near 1, Vzz's sign and axis say little."]}, "run_times": {"this_property": ["r²SCAN+rVV10 single point with electric field gradients (10 atoms, 144 k-points): 10 s on 16 vCPUs (Intel Xeon).", "r²SCAN+rVV10 single point (10 atoms, 144 k-points): 14 s on 16 vCPUs (Intel Xeon).", "Together these used 6.4 vCPU-minutes."]}}